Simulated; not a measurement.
{"formula": "Tm3Ni7B2", "space_group": "P6_3/mmc", "property": "optical response and colour of a metal", "method": {"name": "r²SCAN", "program": "our DFT code", "known_error": "In our tests on 21 metals, its reflectance near 633 nm missed the measured one by 4 percentage points in the median, but by 19 to 28 in copper, TiN and AuAl₂, and in an earlier test by 38 in VN."}, "notes": ["The spectrum is that of independent particles, without local fields or spin–orbit coupling. The free electrons' damping isn't calculated, but taken as 0.1 eV. The transitions between bands are smeared by 0.1 eV, and their lifetimes, which would smooth peaks and dips, are left out.", "A reflectance is a flat surface's at normal incidence, and the colour is that of its mirror reflection in daylight. They and ε are means over polarisations. The film is free-standing and has that mean ε, and the sunlight is AM1.5G. The sphere is far smaller than the wavelength, and a value for a range is a mean over photon energy.", "The 4f electrons of Tm are held in the core, so every transition from or to them is missing.", "The lowest plasmon is taken as the first energy at which ε₁ rises through zero with an ε₂ under 2, or under 5 if that zero is sharp. The strongest peak of energy loss can lie far higher. Over 8 eV ε₁ often grazes zero, so the plasmon can be many eV wide, and another zero could have counted. Its energy hasn't been tested against measurement.", "The remaining notes are on the crystal's structure and ground state.", "Tm is calculated as trivalent, with its 4f electrons held in the core, so their moment and levels are left out. Its PAW file is pslibrary's, regenerated with an added f projector that was set by agreement with VASP."], "structure": {"cell": {"a": 4.988, "c": 14.1}, "sites": [["Tm", "2c", "1/3", "2/3", 0.25], ["Tm", "4f", "1/3", "2/3", 0.0325], ["Ni", "2a", 0, 0, 0], ["Ni", "12k", 0.1656, 0.3312, 0.6481], ["B", "2b", 0, 0, 0.25], ["B", "2d", "1/3", "2/3", 0.75]], "relaxed_in": "r²SCAN", "starting_structure": "a calculated one from the Materials Project"}, "values": {"unscreened_plasma_energy_of_free_electrons_eV": 2.84, "least_unscreened_plasma_energy_over_polarisations_eV": 2.44, "polarisation_of_plasmon_and_onset": "along c", "lowest_plasmon_eV": 10.98, "interband_onset_eV": null, "reflectance_percent": {"450 nm": 53, "550 nm": 56, "633 nm": 60, "650 nm": 60}, "permittivity_at_633_nm": {"ε1": -4.8, "ε2": 23}, "interband_ε2": {"0.5 eV": 44, "0.75 eV": 61, "1 eV": 53, "1.25 eV": 38, "1.5 eV": 32, "2 eV": 22, "3 eV": 12, "5 eV": 7.0}, "plasmonic_quality_−ε1/ε2_at_633_nm": 0.21, "colour_CIELAB": {"L*": 80, "a*": 2, "b*": 4, "C*": 4}, "sunlight_absorbed_by_an_opaque_piece_percent": 40, "daylight_through_a_10_nm_film_percent": 24, "width_of_hyperbolic_range_eV": 0.0, "absorption_of_a_small_sphere_in_water_um2_per_um3": {"400 to 700 nm": 16, "700 to 1350 nm": 4.2}, "mean_interband_ε2_from_800_to_2500_nm": 46}, "ground_state": {"method": "r²SCAN", "program": "our DFT code", "energy_above_hull_meV_per_atom": 0, "magnetic_order_without_4f_moments": "none"}, "notes_on_the_results": {"notes": ["The free electrons' plasma energy is 2.84 eV (2.4 across c and 3.5 along c). The plasmon is given for light polarised along c, where the crystal conducts best. That polarisation's ε₁ first rises through zero at 0.52 eV, but with an ε₂ of 65 that is too damped to count as a plasmon. The lowest zero that is sharp, or has little loss, is the plasmon at 10.98 eV.", "Up to 8 eV, the mean ε₂ of the transitions between bands has a local peak of 60 at 0.8 eV. For light polarised along c, the ε₂ of the transitions between bands is already over 1 at 0.3 eV, the lowest energy that is looked at, so no onset is given. A clear window, in which it stays under 1 just above the plasmon, is looked for only where the plasmon lies under 5 eV.", "At 633 nm, depending on the polarisation, it reflects 58% across c and 63% along c, a contrast of 5 points.", "The absorption of a small sphere of it in water has no strong, clear peak between 0.5 and 5 eV, but rises to 74 μm² per μm³ by 5 eV. The sphere's plasmon needs ε₁ near −3.5 and a small ε₂.", "From 7.09 eV to 7.45 eV, ε₁ is negative for one polarisation and positive for another, and that is the widest of several such stretches. But to count as hyperbolic it has to be larger in size than ε₂ in both, and no such range is 0.05 eV wide. Within that stretch it comes nearest at 7.24 eV, where ε is 0.19 + 4.3i across c and −1.5 + 3.8i along c."]}, "run_times": {"this_property": ["Our DFT code, r²SCAN single point with independent-particle optics (24 atoms, 243 k-points, 364 bands, k·p interpolation between the k-points): 6.1 min on 4 vCPUs (AMD EPYC)."]}}